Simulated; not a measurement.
{"formula": "TbVO3", "space_group": "Pnma", "property": "surface energy and band edges", "of": {"face": "(1 0 0)", "termination": "2 O, with Tb at 0.68 Å beneath it as cut"}, "method": {"name": "r²SCAN+U (U = 1 eV on V) on a slab, with HSE06 for the band edges that are marked so", "program": "our DFT code", "known_error": "Magnets with a gap are untested, and on ten faces of other crystals ionisation energies were on average 0.8 eV too low in r²SCAN and 0.4 eV off in HSE06, and up to 1.7 and 1.1 too low. No slab in those tests had a U."}, "notes": ["The slab was started in the crystal's magnetic order, and no other was tried at the face.", "The moments are sizes, for each element's outermost atoms, however deep those lie. Each is within a sphere whose radius is about 0.4 of its atom's shortest bond, so a change in that bond at the face changes the value by that alone.", "The cut breaks 15.0 Tb–O (2.31 to 2.50 Å) and 10.0 V–O (2.09 Å) bonds per nm², for the two new faces together.", "In the slab's middle, the orbitals that have a U started from the crystal's own filling. Near its faces they went on from a thinner slab's, which had started from that too. The free atoms were slightly shaken. The outer ions' other fillings weren't searched, and one may lie lower.", "The band edges leave out the 4f levels of Tb, which may really lie in the gap and set the ionisation energy or the affinity.", "The slab is bare and stoichiometric. A learned potential (PET-OMat) chose its cut and starting positions, from which r²SCAN+U relaxed it, with its middle held. A reconstruction may have been missed.", "The remaining notes are on the crystal's structure and ground state.", "Tb is calculated as trivalent, with its 4f electrons held in the core, so their moment and levels are left out. Its PAW file is pslibrary's, regenerated with an added f projector that was set by agreement with VASP.", "Tb's filled 4f level can really lie above the anions' bands, and narrow the gap greatly.", "In our tests on oxides, the gap in r²SCAN with a U missed measured ones by 0.5 eV on average, and was about as often too wide as too narrow.", "r²SCAN+U can choose the wrong magnetic order, or give one to a crystal that really has none."], "caution": "Some of these results are doubtful; see the notes after them.", "structure": {"cell": {"a": 5.693, "b": 7.547, "c": 5.284}, "sites": [["Tb", "4c", 0.0708, 0.25, 0.4807], ["V", "4a", 0, 0, 0], ["O", "4c", 0.4587, 0.25, 0.6113], ["O", "8d", 0.1901, 0.5554, 0.6962]], "relaxed_in": "r²SCAN+U (U = 1 eV on V)", "starting_structure": "a calculated one from the Materials Project", "slab": {"atoms": 60, "thickness_A": 17.1, "surface_cell": {"a": 5.28, "b": 7.55, "gamma": 90.0}}}, "values": {"surface_energy_J_per_m2": 1.54, "ionisation_energy_eV": 4.15, "electron_affinity_eV": 3.21, "ionisation_energy_hse06_eV": 4.94, "electron_affinity_hse06_eV": 2.56, "tensile_surface_stress_averaged_over_directions_N_per_m": 0.2, "outer_atoms_move_out_from_slab_middle_A": {"O": -0.21}, "moment_within_spheres_of_topmost_atoms_μB": {"V": 1.42}, "their_moment_within_spheres_in_the_crystal_μB": {"V": 1.52}}, "ground_state": {"method": "r²SCAN+U", "program": "our DFT code", "energy_above_hull_meV_per_atom": 0, "magnetic_order_without_4f_moments": "ferromagnetic", "kind_of_order_is_decided_in_this_method": false}, "notes_on_the_results": {"notes": ["Those differ slightly, which adds to the error of any difference between the runs, and can by itself fail a check.", "In HSE06 the crystal and the slab may have their open shells in different states, so its band edges are less sure.", "The remaining notes are on the crystal's structure and ground state.", "The magnetic order is undecided, since the lowest states are too close to rank with confidence.", "The gap depends on the order: in r²SCAN+U and on the same k-points, another state, with opposed spins and no net moment, has a gap that is 0.17 eV wider."]}, "run_times": {"this_property": ["The learned potential PET-OMat, first guess at the structure, which DFT may not use (20 atoms): 9 s on 4 vCPUs (AMD EPYC).", "The learned potential PET-OMat, screening and relaxations of candidate slabs, 4 runs: from 1.8 min (at most 96 atoms, 1 face) to 7.3 min (at most 200 atoms, 2 faces) on 16 vCPUs (AMD EPYC), summing to 16 min.", "Our DFT code, r²SCAN+U relaxation in a fixed cell, 7 runs (spin-polarised): from 61 s (20 atoms, 144 k-points, 5 steps) to 16 min (80 atoms, 12 k-points, cell with vacuum, 7 steps) on 16 vCPUs (AMD EPYC), summing to 41 min.", "Our DFT code, r²SCAN+U single point, 11 runs (spin-polarised): from 14 s (20 atoms, 150 k-points) to 35 min (60 atoms, 110 k-points, cell with vacuum) on 16 vCPUs (AMD EPYC), summing to 46 min.", "Our DFT code, r²SCAN+U single point with band energies (60 atoms, 24 k-points, bands at 29 k-points, spin-polarised, cell with vacuum): 3.6 min on 16 vCPUs (AMD EPYC).", "Our DFT code, r²SCAN+U single point with band energies, 2 runs (20 atoms, bands at 1 k-point, spin-polarised): 15 s (36 k-points) and 34 s (96 k-points) on 4 vCPUs (AMD EPYC).", "Our DFT code, HSE06 single point with band energies (20 atoms, 36 k-points, bands at 4 k-points, spin-polarised): 7.5 min on 16 vCPUs (AMD EPYC).", "Our DFT code, HSE06 single point (40 atoms, 12 k-points, spin-polarised, cell with vacuum): 3.7 h on 16 vCPUs (AMD EPYC).", "Our DFT code, r²SCAN+U single point, with its SCF unconverged (60 atoms, 30 k-points, spin-polarised, cell with vacuum): 55 min on 16 vCPUs (AMD EPYC).", "Our DFT code, r²SCAN+U single point (60 atoms, 30 k-points, spin-polarised, cell with vacuum): 74 min on 32 vCPUs (Intel Xeon).", "Together these used 143 vCPU-hours.", "These runs were for 4 cuts of its faces together."]}}